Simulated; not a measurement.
{"formula": "MgRh2Ga2", "space_group": "P4/mbm", "property": "Bader charges", "method": {"name": "r²SCAN, with Bader's analysis of the density", "program": "our DFT code", "known_error": "In our tests on over 100 crystals, our DFT code's and VASP's mean charges of an element differed by 0.01 e in the median, and by about 0.3 e at most, in perchlorates, where our DFT code's match a calculation with all the electrons."}, "notes": ["A Bader charge is not an oxidation state: in a salt it's usually smaller, and in an alloy it also counts how the atoms share the space.", "Our own script averages the atoms' charges, and gives any maximum of the density on a bond between two like atoms of a non-metal or metalloid to those atoms.", "Electrons between the atoms, as in an electride, count as an atom's unless the density has a maximum there."], "structure": {"cell": {"a": 7.149, "c": 2.904}, "sites": [["Mg", "2a", 0, 0, 0], ["Rh", "4h", 0.1639, 0.6639, 0.5], ["Ga", "4g", 0.3669, 0.8669, 0]], "relaxed_in": "r²SCAN", "starting_structure": "a calculated one from the Open Quantum Materials Database"}, "values": {"mean_charges_e": {"Mg": 1.59, "Rh": -1.08, "Ga": 0.28}, "mean_basin_volumes_Å3": {"Mg": 6.0, "Rh": 20.9, "Ga": 13.2}}, "ground_state": {"method": "r²SCAN", "program": "our DFT code", "energy_above_hull_meV_per_atom": 19, "magnetic_order": "none"}, "run_times": {"this_property": ["Our DFT code, r²SCAN single point with Bader charges (10 atoms, 576 k-points): 19 s on 4 vCPUs (AMD EPYC)."]}}